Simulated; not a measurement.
{"formula": "Ba3Pt2Bi7", "space_group": "P2/m", "property": "orbital make-up of the electronic states", "method": {"name": "r²SCAN+rVV10, with Löwdin's projections of the states", "program": "our DFT code", "known_error": "In our tests on 61 crystals, our DFT code and VASP agreed within 0.05 eV on a centre and 1 point on a share nine times in ten, but another choice of orbitals often changes a share by 10 to 60% of itself, and typically moves a centre by 0.1 eV, or by 0.3 for an early metal's d and 0.7 for a metal's p."}, "notes": ["Our DFT code projects the states on free atoms' orbitals, made orthogonal by Löwdin's method, and our own script averages over energy, so counts and shares are approximate.", "A shell's centre is the mean energy of the middle 80% of its filled states, over all its element's atoms, and its marks are the means around their 10% and 90% points. Its count includes its share of the bonds, so a formally empty shell has one too.", "Energies are from the Fermi level, and states are counted down to −12 eV, or −17 for Ba 5p, Bi 6s and Bi 6p. A shell may have gaps between its marks, so its centre is a mean and needn't be a level. Weight in a distant band can pull a mark far out, and the centre too.", "Densities of states are of both spins, and are converged to about 5%, except beside narrow peaks and in dips. Those at the Fermi level are averaged over about 0.1 eV, so beside a steep edge they take in its tail.", "The rest of the states lies in shells that aren't named, such as most elements' outer s, or in no orbital, as between the atoms. Most metals' empty p shells aren't projected on, so their neighbours' counts and shares take in part of that weight.", "The empty d shell of Ba is projected on for the shares, and not for the counts.", "The d shell of Ba is wide enough to take in part of the neighbours' states, so its weight at the Fermi level can be too high.", "These states are calculated without spin–orbit coupling, which would split Ba 5p, Bi 6p and Pt 5d."], "structure": {"cell": {"a": 5.085, "b": 4.999, "c": 15.118, "beta": 95.62}, "sites": [["Ba", "1a", 0, 0, 0], ["Ba", "2n", 0.3145, 0.5, 0.6308], ["Pt", "2m", 0.0527, 0, 0.254], ["Bi", "1e", 0.5, 0.5, 0], ["Bi", "2m", 0.2119, 0, 0.435], ["Bi", "2m", 0.4542, 0, 0.8237], ["Bi", "2n", 0.099, 0.5, 0.1754]], "relaxed_in": "r²SCAN+rVV10", "starting_structure": "a calculated one from the Alexandria database"}, "values": {"filled_shells": {"Ba 5p": {"electrons_per_atom": 6.0, "centre_eV": -14.04, "lower_mark_eV": -14.2, "upper_mark_eV": -13.4}, "Pt 5d": {"electrons_per_atom": 9.1, "centre_eV": -3.43, "lower_mark_eV": -4.6, "upper_mark_eV": -1.7}, "Bi 6s": {"electrons_per_atom": 1.9, "centre_eV": -11.06, "lower_mark_eV": -12.4, "upper_mark_eV": -6.7}, "Bi 6p": {"electrons_per_atom": 3.6, "centre_eV": -2.73, "lower_mark_eV": -6.0, "upper_mark_eV": -0.7}}, "states_at_the_fermi_level_per_eV_per_atom": 0.48, "mean_states_per_eV_per_atom_in_ranges_from_the_fermi_level": {"−1.5 to 0 eV": 0.5, "−0.3 to 0 eV": 0.46, "0 to 0.3 eV": 0.49, "0 to 1.5 eV": 0.5}, "shares_at_the_fermi_level_percent": {"Bi 6p": 59, "Ba 5d": 17, "Pt 5d": 11, "Bi 6s": 6, "the rest": 7}, "states_at_the_fermi_level_per_eV_per_atom_of_its_element": {"Ba 5d": 0.32, "Pt 5d": 0.31, "Bi 6s": 0.047, "Bi 6p": 0.49}}, "ground_state": {"method": "r²SCAN+rVV10", "program": "our DFT code", "energy_above_hull_meV_per_atom": 59, "magnetic_order": "none"}, "notes_on_the_results": {"notes": ["Within 1.5 eV of the Fermi level the density of states, per eV and atom and averaged over about 0.1 eV, is highest (0.74) at the lower end of that range. Within 1.5 eV of the Fermi level it is lowest (0.37) at −0.65 eV."]}, "run_times": {"this_property": ["Our DFT code, r²SCAN+rVV10 single point with density of states, 2 runs (12 atoms, 147 k-points, 845-point k-mesh for the density of states): 65 to 70 s each on 16 vCPUs (AMD EPYC).", "Of these, the runs added for the analysis of the shells (methods run: r²SCAN+rVV10) used 17 vCPU-minutes.", "Of these, the runs added for the analysis of the Fermi level (methods run: r²SCAN+rVV10) used 19 vCPU-minutes.", "A calculation may also rest on runs that weren't added for it."]}}